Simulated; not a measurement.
{"formula": "MnIn3Br5", "space_group": "I4/mcm", "property": "refractive index and optical absorption", "method": {"name": "r²SCAN+U+rVV10 by independent particles, moved to HSE06's gap, without excitons, local fields, phonons or spin–orbit coupling", "program": "dft", "known_error": "We have no test on magnets, and in our tests on 54 other crystals with direct gaps over 1.2 eV, it missed the refractive index measured below the gap by 3% on average."}, "notes": ["In a magnet one shift for all transitions is crude, and those within an ion's own shell, which colour many such crystals, are missing.", "Spin–orbit coupling, which is left out, may change the gap and this spectrum.", "The onsets share the error of HSE06's gap. We have no test on such magnets, and in our tests on 44 magnetic insulators of 3d metals HSE06 missed the measured gap by 0.7 eV on average.", "Coordinates of k are in the reciprocal axes of the conventional cell.", "The remaining notes are on the crystal's structure and ground state.", "In our tests on five chlorides and bromides, the gap in r²SCAN with a U was up to 1.5 eV too narrow.", "r²SCAN+U+rVV10 can choose the wrong magnetic order, or give one to a crystal that really has none."], "structure": {"cell": {"a": 8.257, "c": 16.106}, "sites": [["Mn", "4b", 0, 0.5, 0.25], ["In", "4a", 0, 0, 0.25], ["In", "8h", 0.1458, 0.6458, 0], ["Br", "4c", 0, 0, 0], ["Br", "16l", 0.1672, 0.6672, 0.3483]], "relaxed_in": "r²SCAN+U+rVV10 (U = 1.7 eV on Mn)", "starting_structure": "a calculated one from the Alexandria database"}, "values": {"refractive_index_at_long_wavelengths": 2.36, "electronic_permittivity": 5.56, "refractive_index_at_589_nm": 2.6, "refractive_index_at_589_nm_by_polarisation": {"across c": 2.68, "along c": 2.42}, "birefringence_at_long_wavelengths": 0.133, "birefringence_at_589_nm": 0.263, "abbe_number": null, "onset_of_direct_absorption_at_1_per_μm_eV": 2.28, "onset_above_band_gap_eV": 0.01, "onset_of_direct_absorption_at_10_per_μm_eV": 3.1, "direct_absorption_at_589_nm_per_μm": 0, "efficiency_of_an_ideal_solar_cell_0.5_μm_thick_by_direct_absorption_percent": 16.1}, "ground_state": {"method": "r²SCAN+U+rVV10", "program": "dft", "energy_above_hull_meV_per_atom": 41, "magnetic_order": "antiferromagnetic"}, "notes_on_the_results": {"notes": ["Every transition is moved up by 0.37 eV, which makes the least direct gap 2.27 eV, as in HSE06. That is also its band gap.", "The transition across r²SCAN+U+rVV10's least direct gap, at the zone-boundary point k = (0, 0, 1), is allowed: its Kane energy 2|p|²/m is 1.38 eV, as a mean over polarisations (2.1 across c and 0.00 along c). That is summed over the 2 transitions within about 0.03 eV of the lowest.", "Some polarisation reaches 1 per μm at 2.27 eV, and at 3.14 eV all of them do, a spread of 0.87 eV. By axis, it is first reached at 2.27 eV across c and 3.14 eV along c.", "Up to 9 eV, the mean ε₂, smoothed by 0.1 eV, has peaks of 4.7 at 3.6 eV and 8.3 at 5.1 eV.", "The mean index rises by 0.1808 from 656 to 486 nm, for an Abbe number of 8.8, which doesn't count, since the crystal absorbs at or near those wavelengths.", "Sunlight (AM1.5G) offers 9.4 mA/cm² above the band gap of 2.27 eV, of which a film 500 nm thick on a mirror, with no reflection at its front, absorbs 8.9. With only the radiative loss of a perfect absorber with that gap, a film's efficiency would be 16.1%."]}, "run_times": {"this_property": ["HSE06 single point with band energies (18 atoms, 16 k-points, bands at 1 k-point, spin-polarised): 2.4 min on 16 vCPUs (Intel Xeon).", "PBEsol+U single point (18 atoms, 9 k-points, spin-polarised): 16 s on 4 vCPUs (Intel Xeon).", "HSE06 single point (18 atoms, 16 k-points, spin-polarised): 80 s on 16 vCPUs (Intel Xeon).", "r²SCAN+U+rVV10 single point with independent-particle optics (18 atoms, 75 k-points, 195 bands, k·p interpolation between the k-points, spin-polarised): 2.8 min on 16 vCPUs (Intel Xeon).", "r²SCAN+U+rVV10 single point with independent-particle optics (18 atoms, 75 k-points, 1 k-point for the optics, 45 empty bands, spin-polarised): 60 s on 16 vCPUs (Intel Xeon).", "Together these used 2.0 vCPU-hours."]}}